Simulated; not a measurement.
{"formula": "KPb2LaCl8", "space_group": "Pmmm", "property": "refractive index and optical absorption", "method": {"name": "r²SCAN+rVV10 by independent particles, moved to HSE06's gap, without excitons, local fields, phonons or spin–orbit coupling", "program": "dft", "known_error": "In our tests on 54 crystals with direct gaps over 1.2 eV, it missed the refractive index measured below the gap by 3% on average, while Abbe numbers were about a quarter too high, and absorption near the edge was often only half the measured."}, "notes": ["If p, d or f levels of Pb form a band edge, spin–orbit coupling mixes them, which can brighten a weak or forbidden transition, though not one that parity forbids, and can shrink the spread between polarisations. r²SCAN+rVV10 misplaces the f levels of La, so the transitions from or to them are unreliable.", "The onsets share the error of HSE06's gap. In our tests on ten halides of Tl or Pb, HSE06 without spin–orbit coupling missed the measured gap by 0.3 eV on average, either way.", "If this is a halide perovskite, its gap with the coupling is far too narrow: in our tests by 0.5 eV with germanium, and in static cubic cells by 1.1 to 2.1 with tin and 1.5 with lead.", "Coordinates of k are in the reciprocal axes of the conventional cell.", "The remaining notes are on the crystal's structure and ground state.", "Without spin–orbit coupling, the gap in r²SCAN+rVV10 of a halide of Tl or Pb is typically about 10% too narrow.", "With spin–orbit coupling a gap in r²SCAN+rVV10 is usually too narrow, so it needn't be nearer the real one than the gap without."], "caution": "Some of these results are doubtful; see the notes after them.", "structure": {"cell": {"a": 4.95, "b": 7.017, "c": 9.814}, "sites": [["K", "1a", 0, 0, 0], ["Pb", "2t", 0.5, 0.5, 0.2339], ["La", "1c", 0, 0, 0.5], ["Cl", "2o", 0.5, 0.2618, 0], ["Cl", "2p", 0.5, 0.2335, 0.5], ["Cl", "4u", 0, 0.2516, 0.2666]], "relaxed_in": "r²SCAN+rVV10", "starting_structure": "a calculated one from the Alexandria database"}, "values": {"refractive_index_at_long_wavelengths": 1.94, "electronic_permittivity": 3.76, "refractive_index_at_589_nm": 1.99, "refractive_index_at_589_nm_by_polarisation": {"along a": 1.98, "along b": 2.0, "along c": 1.99}, "birefringence_at_long_wavelengths": 0.014, "birefringence_at_589_nm": 0.016, "abbe_number": 25, "onset_of_direct_absorption_at_1_per_μm_eV": 4.78, "onset_above_band_gap_eV": 0.44, "onset_of_direct_absorption_at_10_per_μm_eV": 5.1, "direct_absorption_at_589_nm_per_μm": 0, "efficiency_of_an_ideal_solar_cell_0.5_μm_thick_by_direct_absorption_percent": 0.0}, "ground_state": {"method": "r²SCAN+rVV10", "program": "dft", "energy_above_hull_meV_per_atom": 47, "magnetic_order": "none"}, "notes_on_the_results": {"notes": ["Every transition is moved up by 0.60 eV, which makes the least direct gap 4.34 eV, as in HSE06. That is also its band gap.", "The transition across r²SCAN+rVV10's least direct gap, at the zone-boundary point k = (0, 0.5, 0), is forbidden or nearly so: its Kane energy 2|p|²/m is under 0.01 eV. The first transition at that point whose mean Kane energy is 1 eV or more lies 0.53 eV higher.", "Direct absorption that is under 1 per μm, but can still matter in a thick piece, begins at the least direct gap of 4.34 eV.", "Some polarisation reaches 1 per μm at 4.72 eV, and at 4.85 eV all of them do, a spread of 0.13 eV. By axis, it is first reached at 4.72 eV along a, 4.79 eV along b and 4.85 eV along c.", "Up to 11 eV, the mean ε₂, smoothed by 0.1 eV, has peaks of 4.8 at 5.7 eV and 6.6 at 6.4 eV.", "Spin–orbit coupling, which is left out, narrows the least direct gap by 0.47 eV, and may move the onsets by as much.", "The remaining notes are on the crystal's structure and ground state.", "The crystal's relaxation moved far from the starting structure.", "The crystal's relaxation began in space group P2/m with 12 atoms in the primitive cell, and ended within 0.03 Å of the higher symmetry of space group Pmmm."]}, "run_times": {"this_property": ["HSE06 single point with band energies (12 atoms, 16 k-points, bands at 4 k-points): 15 s on 16 vCPUs (Intel Xeon).", "r²SCAN+rVV10 single point with independent-particle optics (12 atoms, 48 k-points, 24-point k-mesh for the optics, 125 bands, k·p interpolation between the k-points): 73 s on 4 vCPUs (AMD EPYC).", "r²SCAN+rVV10 single point with independent-particle optics (12 atoms, 48 k-points, 1 k-point for the optics, 42 empty bands): 26 s on 4 vCPUs (AMD EPYC).", "Together these used 11 vCPU-minutes."]}}